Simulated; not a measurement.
{"formula": "Y7SiS5", "space_group": "Cmcm", "property": "electric field gradients and quadrupole couplings", "method": {"name": "r²SCAN", "program": "dft", "known_error": "In our tests on 74 crystals, 83 quadrupole couplings of various elements lay typically 10% from the measured ones, and within 25% four times in five, though small ones can be far off."}, "notes": ["The gradients are for atoms at rest. Vzz is the tensor's principal value of largest size. A coupling is the size of eQVzz/h, for the isotope's tabulated quadrupole moment Q (Stone, IAEA, INDC(NDS)-0833, 2021). A site's number counts its element's sites in the structure's order."], "caution": "Some of these results are doubtful; see the notes after them.", "values": {"sites": {"Y1": {"Vzz_1e21_V_per_m2": -2.93, "asymmetry": 0.47}, "Y2": {"Vzz_1e21_V_per_m2": 2.63, "asymmetry": 0.07}, "Y3": {"Vzz_1e21_V_per_m2": 2.34, "asymmetry": 0.82}, "Y4": {"Vzz_1e21_V_per_m2": -2.26, "asymmetry": 0.07}, "Si": {"Vzz_1e21_V_per_m2": -3.04, "asymmetry": 0.88}, "S1": {"Vzz_1e21_V_per_m2": 1.05, "asymmetry": 0.52, "Vzz_axis": "towards a neighbouring Y", "isotope": "33S", "quadrupole_coupling_size_MHz": 1.77, "highest_NQR_line_MHz": 0.924}, "S2": {"Vzz_1e21_V_per_m2": -0.54, "asymmetry": 0.55, "Vzz_axis": "at 23° to its shortest bond (to Y)", "isotope": "33S", "quadrupole_coupling_size_MHz": 0.902, "highest_NQR_line_MHz": 0.474}, "S3": {"Vzz_1e21_V_per_m2": -1.26, "asymmetry": 0.23, "Vzz_axis": "at 22° to its shortest bond (to Y)", "isotope": "33S", "quadrupole_coupling_size_MHz": 2.11, "highest_NQR_line_MHz": 1.06}}}, "structure": {"cell": {"a": 3.939, "b": 12.801, "c": 23.115}, "sites": [["Y", "4c", 0, 0.4661, 0.25], ["Y", "8f", 0, 0.0944, 0.615], ["Y", "8f", 0, 0.1865, 0.1784], ["Y", "8f", 0, 0.3616, 0.5371], ["Si", "4c", 0, 0.8045, 0.25], ["S", "4a", 0, 0, 0], ["S", "8f", 0, 0.2747, 0.0712], ["S", "8f", 0, 0.4527, 0.642]], "relaxed_in": "r²SCAN", "starting_structure": "a calculated one from the Alexandria database"}, "ground_state": {"method": "r²SCAN", "program": "dft", "energy_above_hull_meV_per_atom": 22, "magnetic_order": "none"}, "notes_on_the_results": {"notes": ["At S1, a coarser mesh of k-points changes the gradient by 6%.", "At S2, a coarser mesh of k-points changes the gradient by 14%.", "By Löwdin's projections, S1's p orbital along the axis of Vzz holds 1.59 electrons, and the two across it 1.59 each on average; S2's p orbital along the axis of Vzz holds 1.58 electrons, and the two across it 1.57 each on average; S3's p orbital along the axis of Vzz holds 1.57 electrons, and the two across it 1.56 each on average. These counts move charge from anions to cations, so they compare only between sites with like neighbours, and to about 0.03 electron. In our tests an imbalance of under 0.2 electron followed the gradient poorly.", "At Y1, Y2, Y3, Y4 and Si, a coarser mesh of k-points may change the gradient by up to a quarter, or by 0.04 × 10²¹ V/m² where it is small.", "Where the asymmetry is near 1, Vzz's sign and axis say little."]}, "run_times": {"this_property": ["r²SCAN single point with electric field gradients, 2 runs (26 atoms): 16 s (96 k-points) and 23 s (216 k-points) on 16 vCPUs (AMD EPYC).", "r²SCAN single point (26 atoms, 216 k-points): 36 s on 16 vCPUs (AMD EPYC).", "Together these used 20 vCPU-minutes."]}}